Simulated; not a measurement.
{"formula": "NiZnSb2", "space_group": "P-3m1", "property": "electric field gradients and quadrupole couplings", "method": {"name": "r²SCAN", "program": "our DFT code", "known_error": "In our tests on 74 crystals, 83 quadrupole couplings of various elements lay typically 10% from the measured ones, and within 25% four times in five, though small ones can be far off."}, "notes": ["The gradients are for atoms at rest. Vzz is the tensor's principal value of largest size. A coupling is the size of eQVzz/h, for the isotope's tabulated quadrupole moment Q (Stone, IAEA, INDC(NDS)-0833, 2021).", "Spin–orbit coupling is left out, which can move the gradients at and beside Sb. In our tests it moved some heavy elements' by next to nothing, and Bi's in Bi₂Se₃ by over half.", "The gradient at Ni is less sure than the known error says. In our repeats of gradients over 0.3 × 10²¹ V/m² that passed our other checks, our DFT code's and VASP's sizes differed by over a quarter at 17 of 48 sites of Ni and 12 of 44 of Ir, against 4% of all others."], "caution": "Some of these results are doubtful; see the notes after them.", "structure": {"cell": {"a": 4.221, "c": 5.098}, "sites": [["Ni", "1a", 0, 0, 0], ["Zn", "1b", 0, 0, 0.5], ["Sb", "2d", "1/3", "2/3", 0.2094]], "relaxed_in": "r²SCAN", "starting_structure": "a calculated one, made by putting other elements into a structure from the Materials Project or the Crystallography Open Database and relaxing it with the learned potential PET-OMat"}, "values": {"sites": {"Ni": {"Vzz_1e21_V_per_m2": -1.3, "asymmetry": 0.0, "isotope": "61Ni", "quadrupole_coupling_size_MHz": 5.09, "highest_NQR_line_MHz": 2.55}, "Zn": {"Vzz_1e21_V_per_m2": -5.13, "asymmetry": 0.0, "isotope": "67Zn", "quadrupole_coupling_size_MHz": 15.1, "highest_NQR_line_MHz": 4.54}, "Sb": {"Vzz_1e21_V_per_m2": 2.63, "asymmetry": 0.0, "Vzz_axis": "along c", "isotope": "121Sb", "quadrupole_coupling_size_MHz": 34.5, "highest_NQR_line_MHz": 10.4}}}, "ground_state": {"method": "r²SCAN", "program": "our DFT code", "energy_above_hull_meV_per_atom": 67, "magnetic_order": "none"}, "notes_on_the_results": {"notes": ["By Löwdin's projections, Sb's p orbital along the axis of Vzz holds 1.19 electrons, and the two across it 1.23 each on average. These counts move charge from anions to cations, so they compare only between sites with like neighbours, and to about 0.03 electron. In our tests an imbalance of under 0.2 electron followed the gradient poorly.", "At Ni and Zn, a coarser mesh of k-points may change the gradient by up to a quarter, or by 0.04 × 10²¹ V/m² where it is small."]}, "run_times": {"this_property": ["Our DFT code, r²SCAN single point with electric field gradients, 2 runs (4 atoms): 11 s (5,808 k-points) and 19 s (13,122 k-points) on 16 vCPUs (AMD EPYC).", "Our DFT code, r²SCAN single point (4 atoms, 3,159 k-points): 29 s on 4 vCPUs (AMD EPYC).", "Together these used 9.9 vCPU-minutes."]}}